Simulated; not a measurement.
{"material": "amorphous Ta₂O₅", "defect": "B in place of Ta", "method": "These results are calculated by density functional theory, in the hybrid HSE06 unless a key names another functional. The film is modelled by 6 periodic cells, with no surface, which were chosen from 8 for a low energy and a wide gap. First the learned potential PET-MAD-S 1.6 quenched them from the melt at about 70 K/ps, with springs to keep hot anions from pairing. r²SCAN then aged each by keeping whichever of over 100 local disturbances lowered it, and r²SCAN+rVV10 relaxed it to zero stress. Plain r²SCAN then relaxed its atoms once more. Each site is a random Ta atom of a cell. The film only relaxes about the defect, and isn't melted or annealed with it, so an impurity that was there during growth may be bonded otherwise. Our plane-wave PAW DFT code relaxed each charge at fixed volume and spin, first in r²SCAN (500 eV) from distorted starts and from the neighbouring charges' structures, and then in HSE06 (450 eV) from the best of those, at Γ. Spin–orbit coupling and zero-point motion are left out. Charged cells have Kumagai and Oba's correction, and vertical levels that of Gake et al., both in our own code, with the film's dielectric constants from perturbation theory in r²SCAN, at Γ in one to three of its cells.", "known_error": "In our tests, mostly on vacancies, H and main-group guests in oxides and nitrides, a site's thermodynamic level in HSE06 moved by 0.05 eV in VASP at the same structures (root mean square), by 0.2 in a cell four times as large, and by 0.2 with 60% more starts, which moved a mean of six sites by 0.1. Most hardly moved, and a few by 1 eV or more. Those starts moved HSE06's vertical levels by 0.4 eV, and formation energies in both HSE06 and r²SCAN by 0.2, apart from two sites in Si₃N₄. Where we compared them, HSE06's gaps of such cells lay from about 1.5 eV under measured ones (SiO₂ and AlN) to about 1 over (Nb₂O₅), so whether a level near an edge is in a real film's gap isn't settled.", "check_against_measurements": "In HSE06, eleven vertical levels in amorphous oxides were 0.9 eV from measured absorption, photoemission and detrapping energies (root mean square), which misses our bar of 0.6, though an absorption also has the attraction that these leave out. The error in a change was 1.2 eV, against 2.1 for predicting none. HSE06's thermodynamic levels in two silicate glasses failed against redox potentials in melts: under 80% of pairs were in order, and changes were worse than predicting none. A melt compensates each charge and these cells don't, and the errors follow the defect's charge, by about 1 eV for each unit.", "definitions": "A level is the Fermi level at which two relaxed charges are equal in energy, whatever barrier lies between them. A vertical level keeps the atoms of its first charge, and has no attraction between electron and hole. Each method's edges are its own highest filled and lowest empty levels of the same cell with nothing added. They can be tail states, and they and the film's own traps can lie on the miscoordinated atoms that a fast quench leaves. U is the level at which a charge gains an electron less that at which it loses one. It is given only at sites where every carrier is on or beside the defect, and the spin on the B changes in both steps with no bond between anions made or broken, so its mean needn't be the difference of the mean levels. A carrier counts as spread if under about half of it lies in a sphere of 15 atoms' volume. So small a cell can't hold a shallow, hydrogen-like state. A state with no unpaired electron is spin-restricted. Each method has its own state of each charge, which is the lowest that it found, except that one with a spread carrier has to be 0.7 eV lower to count, and one with a carrier trapped elsewhere 0.5 eV. Charges that weren't tried can be lower, as the film itself can trap further carriers. A bond is any contact within 0.45 Å of the covalent radii's sum that no third atom bridges at over 80°. Formation energies have the Fermi level at the method's own valence edge, and exchange atoms with α-rhombohedral B and bcc Ta. They leave out what the glass itself gained, where undoing the defect shows a gain. If the B held all the change, its formal valence would be the charge plus 5. An atom's spin or share is that in its Voronoi cell.", "charges_tried": ["0", "−1", "−2"], "site": "6 of 6", "place_angstrom": [0.15, 5.69, 9.08], "bonds_of_the_Ta_that_was_there_in_r2scan": "O at 1.83, O at 1.90, O at 1.93, O at 1.98, O at 2.02 Å", "the_host_cells_atoms_by_number_of_bonds_in_r2scan": {"O": {"2": 54, "3": 21}, "Ta": {"4": 1, "5": 9, "6": 18, "7": 2}}, "structure_before_relaxing_made_from_the_r2scan_host": {"lattice_angstrom": [[11.771, -0.259, -0.158], [-0.258, 11.714, 0.072], [-0.147, 0.063, 10.835]], "positions_angstrom": {"O1": [6.88, 5.65, 2.78], "O2": [3.8, 0.93, 8.19], "O3": [10.75, 1.14, 3.87], "O4": [6.19, 8.53, 7.12], "O5": [8.62, 11.17, 3.33], "O6": [0.07, 5.25, 7.31], "O7": [11.25, 5.93, 4.68], "O8": [5.7, 2.17, 9.89], "O9": [7.59, 6.25, 7.73], "O10": [4.79, 5.9, 7.98], "O11": [0.36, 3.97, 9.86], "O12": [8.88, 4.71, 0.42], "O13": [8.34, 9.63, 6.53], "O14": [4.68, 4.22, 3.54], "O15": [10.03, 8.7, 3.91], "O16": [6.92, 3.32, 1.42], "O17": [3.72, 3.0, 0.75], "O18": [0.02, 7.33, 10.18], "O19": [7.99, 8.76, 2.0], "O20": [2.47, 4.02, 6.28], "O21": [2.38, 10.32, 9.46], "O22": [5.54, 10.63, 3.24], "O23": [1.29, 1.76, 7.26], "O24": [2.24, 11.01, 6.67], "O25": [1.93, 5.25, 3.95], "O26": [4.18, 1.75, 5.39], "O27": [5.2, 10.63, 8.81], "O28": [0.22, 9.36, 5.98], "O29": [8.71, 3.28, 3.51], "O30": [5.91, 9.42, 0.52], "O31": [2.63, 3.12, 8.89], "O32": [11.24, 0.87, 9.79], "O33": [4.19, 6.58, 5.5], "O34": [7.0, 7.18, 4.82], "O35": [10.67, 11.43, 1.7], "O36": [6.95, 1.12, 4.34], "O37": [3.32, 9.97, 1.47], "O38": [2.08, 2.46, 3.25], "O39": [4.24, 0.28, 0.14], "O40": [1.94, 1.11, 10.06], "O41": [7.75, 3.27, 7.35], "O42": [1.88, 0.48, 1.67], "O43": [-0.07, 3.37, 5.35], "O44": [5.27, 11.01, 6.23], "O45": [9.28, 1.61, 5.73], "O46": [8.77, 1.92, 9.84], "O47": [9.37, 9.86, 0.3], "O48": [9.12, 7.62, 10.1], "O49": [10.74, 8.2, 1.55], "O50": [4.25, 6.86, 3.08], "O51": [7.81, 0.35, 7.66], "O52": [9.7, 5.87, 2.59], "O53": [6.9, 6.97, 10.6], "O54": [10.74, 9.3, 8.57], "O55": [1.86, 6.74, 6.01], "O56": [1.03, 7.52, 3.08], "O57": [8.87, 1.57, 1.63], "O58": [0.51, 10.06, 0.28], "O59": [6.21, 4.84, 5.71], "O60": [0.43, 10.75, 3.52], "O61": [9.99, 5.4, 8.98], "O62": [2.64, 8.86, 4.65], "O63": [4.86, 3.24, 7.58], "O64": [4.79, 1.31, 2.74], "O65": [1.16, 0.84, 4.98], "O66": [9.68, 7.58, 6.49], "O67": [11.65, 2.16, 1.5], "O68": [6.76, 0.35, 0.83], "O69": [10.55, 11.29, 6.5], "O70": [6.91, 4.48, 9.39], "O71": [3.49, 8.67, 7.61], "O72": [2.02, 6.32, 8.67], "O73": [3.15, 11.3, 4.21], "O74": [10.78, 2.15, 7.67], "O75": [7.52, 9.66, 9.23], "Ta76": [7.51, 8.73, 10.9], "Ta77": [8.28, 4.61, 2.24], "Ta78": [7.33, 2.0, 0.21], "Ta79": [5.55, 5.86, 4.2], "Ta80": [9.51, 9.79, 2.37], "Ta81": [8.82, 1.89, 7.7], "Ta82": [6.67, 10.31, 7.66], "Ta83": [0.74, 2.27, 9.05], "Ta84": [7.74, 7.66, 6.42], "Ta85": [3.79, 2.84, 2.63], "Ta86": [1.61, 10.39, 4.97], "Ta87": [8.26, 5.8, 9.72], "Ta88": [5.14, 0.19, 4.53], "Ta89": [2.67, 7.04, 4.08], "Ta90": [10.46, 1.18, 0.57], "Ta91": [0.7, 1.01, 3.05], "Ta92": [11.39, 1.3, 5.82], "Ta93": [3.27, 2.45, 6.86], "Ta94": [0.82, 4.99, 5.5], "Ta95": [3.26, 6.86, 7.36], "Ta96": [8.71, 1.35, 3.82], "Ta97": [3.45, 10.6, 8.03], "Ta98": [10.39, 9.36, 6.75], "Ta99": [3.81, 2.0, 9.96], "Ta100": [5.1, 10.8, 1.44], "Ta101": [10.8, 8.6, 10.43], "Ta102": [10.94, 7.14, 3.25], "Ta103": [6.14, 4.61, 7.6], "Ta104": [2.13, 10.98, 0.42], "B105": [0.15, 5.69, 9.08]}}, "gap_in_hse06_ev": 4.88, "gap_in_r2scan_ev": 3.79, "levels": [{"charges": "0/−1", "above_valence_edge_in_hse06_ev": 1.71, "below_conduction_edge_in_hse06_ev": 3.17, "above_valence_edge_in_r2scan_ev": 0.92, "notes_on_hse06": ["Here a carrier lies mainly on the film's atoms beyond the defect's first neighbours at charge −1, in a trap that the film has anyway or that the defect made."]}, {"charges": "−1/−2", "above_valence_edge_in_hse06_ev": 1.21, "below_conduction_edge_in_hse06_ev": 3.66, "above_valence_edge_in_r2scan_ev": 0.19, "notes_on_hse06": ["Here a carrier lies mainly on the film's atoms beyond the defect's first neighbours at charge −1, in a trap that the film has anyway or that the defect made."]}, {"charges": "0/−2", "above_valence_edge_in_hse06_ev": 1.46, "below_conduction_edge_in_hse06_ev": 3.42, "above_valence_edge_in_r2scan_ev": 0.56}], "states_in_hse06": [{"charge": "0", "unpaired_electrons": 0, "carriers": "on or beside the defect", "lowest_of_the_charges_tried_at_fermi_levels": "below 1.46 eV", "formation_energy_in_r2scan_ev": 5.62, "bonds_of_the_added_B": "O at 1.34, O at 1.37, O at 1.38 Å", "new_bonds_between_anions": ["O6–O11 at 1.40 Å"], "other_minima": [{"uncorrected_energy_over_this_in_hse06_ev": -0.35, "unpaired_electrons": 0, "carriers": "some trapped elsewhere in the film"}, {"uncorrected_energy_over_this_in_hse06_ev": -0.35, "unpaired_electrons": 0, "carriers": "some trapped elsewhere in the film"}], "unpaired_electrons_tried_in_either_method": [0, 2], "starts": {"HSE06": 3, "r²SCAN": 21}, "largest_force_ev_per_angstrom": 0.022, "relaxed_positions_of_atoms_that_moved_over_0.15_angstrom": {"O1": [7.08, 5.49, 2.98], "O2": [3.44, 1.38, 8.31], "O3": [10.91, 1.13, 4.01], "O5": [8.75, 10.87, 3.68], "O6": [0.07, 4.98, 10.3], "O7": [11.88, 6.08, 4.73], "O8": [5.11, 2.9, 9.62], "O10": [4.64, 5.7, 7.86], "O11": [-0.54, 3.74, 10.13], "O12": [8.75, 5.14, 0.44], "O15": [10.32, 8.38, 3.93], "O16": [7.1, 3.35, 1.26], "O17": [3.71, 3.06, 0.99], "O18": [-0.18, 7.25, 10.11], "O19": [8.04, 8.62, 1.92], "O20": [2.42, 3.57, 6.34], "O21": [2.14, 10.47, 9.34], "O22": [5.8, 10.7, 2.91], "O23": [1.03, 1.66, 7.55], "O24": [2.61, 11.24, 6.67], "O25": [2.17, 5.0, 4.14], "O26": [4.12, 1.48, 4.93], "O27": [4.99, 10.64, 8.51], "O28": [0.48, 9.32, 6.42], "O29": [8.92, 3.03, 3.23], "O30": [6.07, 9.81, 0.38], "O31": [1.92, 3.37, 9.39], "O32": [10.76, 0.73, 9.86], "O33": [3.97, 6.61, 5.25], "O35": [10.95, 10.87, 2.24], "O36": [7.04, 1.12, 4.15], "O37": [3.56, 10.04, 1.14], "O39": [4.02, 0.51, 0.02], "O40": [1.57, 1.14, 10.34], "O41": [7.6, 3.39, 7.05], "O42": [2.0, 0.08, 1.98], "O43": [-0.21, 3.65, 5.82], "O44": [5.73, 10.94, 5.93], "O46": [8.33, 2.22, 9.46], "O47": [9.48, 10.04, 0.48], "O48": [9.05, 7.8, 10.11], "O49": [10.78, 8.05, 1.55], "O50": [4.36, 6.69, 2.77], "O51": [7.63, 0.45, 7.55], "O52": [9.97, 5.56, 2.76], "O53": [6.74, 7.22, 10.37], "O55": [1.8, 6.14, 7.09], "O56": [1.12, 6.69, 2.36], "O57": [8.97, 0.97, 1.69], "O59": [6.05, 4.98, 5.74], "O60": [0.75, 10.92, 4.27], "O61": [9.9, 5.57, 9.02], "O62": [2.0, 8.33, 4.17], "O63": [4.79, 2.92, 6.96], "O64": [4.84, 1.08, 2.5], "O65": [1.34, 1.4, 5.24], "O67": [11.69, 1.49, 1.55], "O68": [6.54, 0.82, 0.23], "O71": [3.23, 8.83, 6.43], "O72": [3.43, 8.13, 8.7], "O73": [3.51, 10.63, 4.24], "O74": [10.54, 2.11, 7.73], "O75": [7.56, 9.91, 9.23], "Ta76": [7.48, 8.89, 10.86], "Ta77": [8.4, 4.51, 2.2], "Ta78": [6.93, 2.53, -0.37], "Ta80": [9.55, 9.52, 2.63], "Ta81": [8.62, 1.98, 7.55], "Ta83": [0.31, 2.22, 9.27], "Ta85": [3.9, 2.68, 2.79], "Ta86": [2.02, 9.97, 5.19], "Ta87": [8.09, 6.0, 9.61], "Ta88": [5.35, 0.0, 4.32], "Ta89": [2.66, 6.72, 3.51], "Ta90": [10.45, 0.32, 0.81], "Ta91": [0.86, 0.92, 3.26], "Ta92": [11.35, 1.36, 5.96], "Ta93": [3.0, 1.8, 6.53], "Ta94": [1.14, 4.88, 5.73], "Ta95": [3.45, 6.99, 7.2], "Ta96": [8.82, 1.15, 3.74], "Ta97": [3.33, 10.0, 8.07], "Ta98": [10.53, 9.37, 6.83], "Ta99": [3.31, 2.28, 10.02], "Ta100": [5.13, 11.19, 1.21], "Ta102": [11.23, 6.83, 3.11], "Ta103": [5.86, 4.25, 7.48], "B105": [-0.71, 6.01, 9.82]}}, {"charge": "−1", "unpaired_electrons": 1, "carriers": "some trapped elsewhere in the film", "formation_energy_in_r2scan_ev": 6.54, "correction_included_in_hse06_ev": 0.4, "bonds_of_the_added_B": "O at 1.35, O at 1.36, O at 1.38 Å", "atoms_with_most_spin": [{"atom": "O2", "spin": 0.66, "from_the_added_atom_angstrom": 5.6, "bonds": "Ta at 1.96, Ta at 2.13 Å"}, {"atom": "O63", "spin": 0.31, "from_the_added_atom_angstrom": 6.2, "bonds": "Ta at 1.88, Ta at 2.08 Å"}], "other_minima": [{"uncorrected_energy_over_this_in_hse06_ev": 0.54, "unpaired_electrons": 1, "carriers": "on or beside the defect"}, {"uncorrected_energy_over_this_in_hse06_ev": 0.69, "unpaired_electrons": 1, "carriers": "on or beside the defect"}], "unpaired_electrons_tried_in_either_method": [1], "starts": {"HSE06": 4, "r²SCAN": 18}, "largest_force_ev_per_angstrom": 0.022, "relaxed_positions_of_atoms_that_moved_over_0.15_angstrom": {"O1": [7.01, 5.45, 2.96], "O2": [3.47, 1.49, 8.25], "O5": [8.68, 10.91, 3.59], "O6": [-0.05, 5.11, 7.76], "O7": [11.67, 6.09, 4.82], "O8": [5.1, 2.97, 9.54], "O10": [4.67, 5.69, 7.96], "O11": [-0.53, 3.97, 9.77], "O12": [8.79, 5.06, 0.42], "O14": [4.75, 4.08, 3.61], "O15": [10.31, 8.46, 3.95], "O16": [7.09, 3.35, 1.25], "O17": [3.72, 3.1, 1.05], "O18": [0.3, 7.43, 10.2], "O19": [8.08, 8.55, 1.93], "O20": [2.25, 3.61, 6.4], "O21": [2.11, 10.61, 9.29], "O22": [5.76, 10.69, 2.86], "O23": [0.99, 1.67, 7.54], "O24": [2.56, 11.36, 6.63], "O25": [2.15, 5.23, 4.51], "O26": [4.02, 1.56, 4.79], "O27": [5.02, 10.77, 8.47], "O28": [0.46, 9.38, 6.4], "O29": [8.91, 3.09, 3.25], "O30": [6.14, 9.86, 0.38], "O31": [1.98, 3.46, 9.41], "O32": [10.81, 0.84, 9.84], "O33": [4.19, 6.8, 5.29], "O35": [10.93, 10.95, 2.19], "O36": [6.98, 1.17, 4.08], "O37": [3.54, 10.1, 1.06], "O38": [2.02, 2.56, 3.13], "O39": [4.03, 0.57, -0.06], "O40": [1.6, 1.27, 10.31], "O41": [7.46, 3.3, 7.1], "O42": [2.04, 0.21, 1.95], "O43": [-0.26, 3.57, 5.61], "O44": [5.74, 11.0, 5.87], "O46": [8.35, 2.23, 9.46], "O47": [9.3, 10.2, 0.54], "O50": [4.32, 6.54, 2.83], "O52": [9.89, 5.67, 2.75], "O53": [6.8, 7.22, 10.41], "O55": [2.07, 6.39, 7.01], "O56": [1.08, 6.65, 2.48], "O57": [8.95, 1.08, 1.65], "O59": [5.91, 4.84, 5.83], "O60": [0.75, 10.97, 4.19], "O61": [9.8, 5.42, 8.85], "O62": [1.94, 8.35, 4.25], "O63": [4.63, 2.8, 7.01], "O64": [4.82, 1.06, 2.44], "O65": [1.28, 1.42, 5.18], "O67": [11.64, 1.54, 1.5], "O68": [6.51, 0.87, 0.17], "O71": [3.24, 8.98, 6.43], "O72": [3.6, 8.32, 8.71], "O73": [3.48, 10.64, 4.23], "O74": [10.51, 2.15, 7.65], "Ta76": [7.54, 8.89, 10.85], "Ta78": [6.95, 2.58, -0.39], "Ta80": [9.54, 9.55, 2.58], "Ta81": [8.59, 1.95, 7.53], "Ta83": [0.31, 2.35, 9.22], "Ta85": [3.85, 2.63, 2.92], "Ta86": [1.95, 10.02, 5.2], "Ta87": [8.18, 6.01, 9.63], "Ta88": [5.3, -0.01, 4.25], "Ta89": [2.63, 6.73, 3.62], "Ta90": [10.39, 0.34, 0.75], "Ta91": [0.8, 0.98, 3.18], "Ta92": [11.28, 1.38, 5.9], "Ta93": [2.85, 1.88, 6.43], "Ta94": [0.83, 5.01, 6.07], "Ta95": [3.68, 7.15, 7.2], "Ta96": [8.76, 1.17, 3.69], "Ta97": [3.35, 10.12, 8.06], "Ta99": [3.31, 2.42, 10.16], "Ta100": [5.12, 11.22, 1.15], "Ta101": [11.0, 8.45, 10.43], "Ta102": [11.19, 6.88, 3.16], "Ta103": [5.75, 4.19, 7.6], "Ta104": [2.08, 11.11, 0.35], "B105": [-0.82, 4.97, 8.87]}}, {"charge": "−2", "unpaired_electrons": 0, "lowest_of_the_charges_tried_at_fermi_levels": "above 1.46 eV", "formation_energy_in_r2scan_ev": 6.73, "correction_included_in_hse06_ev": 0.75, "bonds_of_the_added_B": "O at 1.35, O at 1.36, O at 1.38 Å", "unpaired_electrons_tried_in_either_method": [0], "starts": {"HSE06": 2, "r²SCAN": 15}, "largest_force_ev_per_angstrom": 0.017, "relaxed_positions_of_atoms_that_moved_over_0.15_angstrom": {"O1": [7.06, 5.46, 2.95], "O2": [3.38, 1.42, 8.32], "O3": [10.86, 1.1, 4.0], "O4": [6.05, 8.48, 7.11], "O5": [8.66, 10.86, 3.68], "O6": [-0.01, 5.11, 7.79], "O7": [11.71, 6.08, 4.85], "O8": [5.12, 2.95, 9.55], "O10": [4.73, 5.73, 7.97], "O11": [-0.56, 3.98, 9.79], "O12": [8.84, 5.06, 0.43], "O14": [4.8, 4.09, 3.61], "O15": [10.3, 8.41, 4.0], "O16": [7.12, 3.35, 1.25], "O17": [3.77, 3.06, 1.02], "O18": [0.39, 7.71, 10.28], "O19": [8.05, 8.51, 1.98], "O20": [2.25, 3.6, 6.5], "O21": [2.04, 10.47, 9.39], "O22": [5.71, 10.66, 2.91], "O23": [0.95, 1.68, 7.59], "O24": [2.54, 11.33, 6.69], "O25": [2.18, 5.19, 4.53], "O26": [4.06, 1.52, 4.89], "O27": [4.98, 10.75, 8.53], "O28": [0.46, 9.35, 6.48], "O29": [8.92, 3.04, 3.23], "O30": [6.12, 9.81, 0.43], "O31": [1.95, 3.44, 9.46], "O32": [10.75, 0.87, 9.86], "O33": [4.2, 6.8, 5.28], "O35": [10.9, 10.88, 2.34], "O36": [6.99, 1.12, 4.08], "O37": [3.48, 10.07, 1.09], "O39": [3.97, 0.52, 0.0], "O40": [1.55, 1.26, 10.38], "O41": [7.52, 3.31, 7.07], "O42": [2.03, 0.09, 2.05], "O43": [-0.25, 3.58, 5.64], "O44": [5.71, 10.98, 5.93], "O46": [8.3, 2.17, 9.45], "O47": [9.29, 10.12, 0.59], "O48": [9.16, 7.73, 10.2], "O49": [10.86, 8.15, 1.63], "O50": [4.31, 6.56, 2.83], "O51": [7.66, 0.34, 7.59], "O52": [9.94, 5.63, 2.77], "O53": [6.81, 7.18, 10.44], "O54": [10.6, 9.38, 8.65], "O55": [2.11, 6.39, 7.02], "O56": [1.11, 6.64, 2.51], "O57": [9.03, 0.97, 1.67], "O58": [0.21, 10.49, 0.28], "O59": [6.05, 4.96, 5.79], "O60": [0.74, 10.96, 4.31], "O61": [9.84, 5.47, 8.86], "O62": [1.93, 8.33, 4.29], "O63": [4.69, 2.96, 6.93], "O64": [4.8, 1.04, 2.48], "O65": [1.31, 1.44, 5.25], "O67": [11.71, 1.46, 1.54], "O68": [6.46, 0.84, 0.23], "O71": [3.27, 8.99, 6.48], "O72": [3.6, 8.3, 8.74], "O73": [3.47, 10.63, 4.27], "O74": [10.48, 2.16, 7.68], "Ta77": [8.42, 4.51, 2.2], "Ta78": [6.92, 2.53, -0.38], "Ta80": [9.52, 9.51, 2.66], "Ta81": [8.58, 1.92, 7.53], "Ta83": [0.28, 2.34, 9.27], "Ta85": [3.89, 2.66, 2.85], "Ta86": [1.96, 10.0, 5.26], "Ta87": [8.18, 5.98, 9.64], "Ta88": [5.28, 0.0, 4.31], "Ta89": [2.65, 6.71, 3.66], "Ta90": [10.49, 0.23, 0.78], "Ta91": [0.84, 0.95, 3.27], "Ta92": [11.3, 1.39, 5.94], "Ta93": [2.93, 1.88, 6.54], "Ta94": [0.88, 4.98, 6.11], "Ta95": [3.72, 7.16, 7.21], "Ta96": [8.78, 1.13, 3.7], "Ta97": [3.3, 10.11, 8.12], "Ta99": [3.32, 2.33, 10.04], "Ta100": [5.07, 11.16, 1.2], "Ta101": [10.94, 8.6, 10.49], "Ta102": [11.22, 6.86, 3.2], "Ta103": [5.82, 4.23, 7.54], "Ta104": [2.03, 11.12, 0.39], "B105": [-0.81, 4.98, 8.88]}}]}